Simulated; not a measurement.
{"formula": "Zr3Sn2Se8", "space_group": "C2/m", "property": "point defect", "of": {"defect": "Sn on Zr's site", "site": ["Zr", "2a", 0, 0, 0]}, "method": {"name": "r²SCAN+rVV10 supercell at one k-point, searched from several starting structures in PBEsol, corrected for its size, and set against HSE06's band edges", "program": "VASP 6.6.1, with our DFT code for the band edges and the permittivity, and pydefect 0.10.1 for the correction"}, "notes": ["Charges from +2 to −2 were calculated, in a supercell of 52 atoms whose images lie 10.2 Å apart. There, at one mean-value k-point, away from Γ, VASP relaxed 16 defect structures with PBEsol, and then, with r²SCAN+rVV10, the best at each charge that the defect held. A relaxation stops, often at its first step in the second functional, once it is predicted to gain under 4 meV more in the first or 8 meV in the second, and that gain is counted. One that runs out of steps may have up to 50 meV left. The size correction (after Kumagai and Oba) uses a static permittivity of 35 to 97 by axis. Of two sites it is on the one that is lowest at a charge of 0, by 0.09 eV in PBEsol. Its other charges were started only there, and on another site its levels may differ.", "An electron that might trap itself beside it wasn't sought. Only the nearest neighbours are listed, so longer bonds may be left out."], "caution": "Some of these results are doubtful; see the notes after them.", "values": {"host_band_gap_eV": 0.9, "stable_charges": [0, -2], "further_charges_may_be_stable": true, "transition_levels": [{"charges": "0/-2", "above_valence_band_eV": 0.61, "below_conduction_band_eV": 0.29}], "formation_energy_with_fermi_level_at_valence_band_top_eV": {"0": 0.3, "-1": 0.95, "-2": 1.52}, "formation_energy_with_fermi_level_in_mid_gap_eV": 0.3, "growth_for_these_energies": {"favours_the_defect": "most", "chemical_potentials_from_elements_at_0_K_eV": {"Sn": -0.6, "Zr": -3.98}, "in_equilibrium_with": ["the phases into which the crystal would decompose, in its place", "solid ZrSe₂ from the Materials Project", "solid SnSe₂ from the Materials Project"]}, "opposite_growth": {"chemical_potentials_from_elements_at_0_K_eV": {"Sn": 0.0, "Zr": -2.77}, "in_equilibrium_with": ["the phases into which the crystal would decompose, in its place", "elemental Sn", "solid ZrSe₂ from the Materials Project", "solid ZrSnSe₃ (structure by analogy)"], "adds_to_formation_energy_eV": 0.6}, "capture_of_a_carrier": {"charge_before": -2, "captures": "hole", "zero_phonon_line_eV": 0.57, "relaxation_energy_eV": 0.29, "mean_phonon_energy_meV": 16, "huang_rhys_factor": 18.2, "classical_barrier_to_nonradiative_capture_eV": 0.06, "emission_peak_if_radiative_eV": null, "emission_width_at_300_K_eV": null}}, "structure": {"cell": {"a": 14.494, "b": 7.68, "c": 6.749, "beta": 107.25}, "sites": [["Zr", "2a", 0, 0, 0], ["Zr", "4h", 0, 0.2623, 0.5], ["Sn", "4i", 0.2513, 0, 0.8341], ["Se", "4i", 0.1093, 0, 0.3982], ["Se", "4i", 0.3835, 0, 0.5614], ["Se", "8j", 0.1119, 0.2426, 0.9013]], "relaxed_in": "r²SCAN+rVV10", "starting_structure": "a calculated one from the Alexandria database"}, "ground_state": {"method": "r²SCAN+rVV10", "program": "our DFT code", "energy_above_hull_meV_per_atom": 82, "magnetic_order": "none"}, "notes_on_the_results": {"notes": ["Aligned by the mean electrostatic potential, HSE06's valence-band top lies 0.14 eV below r²SCAN+rVV10's, and its conduction-band bottom 0.17 eV above r²SCAN+rVV10's, whose gap is 0.59 eV with the supercell's settings. These values leave out spin–orbit coupling, which hardly changes the ground state's gap. Unless it is said below, a deep level stays put while those edges move, so its depth changes by that edge's shift.", "The level (0/−2) takes more than one electron at once, but there the charge −1 lies 0.05 eV higher, so near that a negative U isn't shown.", "At a charge of 0, it has 6 Se at 2.66 to 2.73 Å, where Zr had 6 Se at 2.68 Å. At a charge of −2, it has 6 Se at 2.81 to 2.87 Å, where Zr had 6 Se at 2.68 Å.", "These energies put the crystal 82 meV per atom above its competing phases of other formulas, so it is taken as level with them, which narrows the chemical potentials' range or fixes them.", "At a charge of −2 the defect can capture a hole from the valence-band top, which frees 0.57 eV. The atoms then move, by 4.0 amu^½ Å in mass-weighted distance, and give 0.29 eV to phonons, so the emission peaks at 0.27 eV. Of that relaxation, 0.09 eV is the correction for the cell's size, mostly for the ions' polarisation beyond it. The motion and its forces are only those within the cell. By the forces that set off that motion, the phonons' mean energy is 16 meV, and so the Huang–Rhys factor is 18. That makes the band 0.16 eV wide at half its height in the cold, and 0.30 eV at 300 K. The two states' parabolas cross 0.06 eV up, which is the classical barrier to capture without light. Any error in HSE06's gap passes into these energies. This capture is at the level (−1/−2), 0.57 eV above the valence-band top and 0.33 eV below the conduction-band bottom. That isn't among the levels above, since the state at a charge of −1 misses being stable by 0.05 eV where it comes nearest. In that state, with one unpaired electron, it has 6 Se at 2.75 Å, where Zr had 6 Se at 2.68 Å. Stiff modes rule the phonons' mean energy, so the Huang–Rhys factor is a lower bound. By these energies so much of what the capture frees goes to phonons that it would hardly give light, so its peak and width are only for information. In our tests in GaN, this method's emission peaks were 0.15 to 0.9 eV too low.", "That near the conduction-band bottom, and at so high a charge, (0/−2) may not lie in the gap at all, given the error of the correction for the cell's size.", "With the Fermi level less than 0.14 eV below the conduction-band bottom its energy is below zero, so it would form until it had pushed the Fermi level back. No growth is in equilibrium with so unstable a crystal. Its own atoms' chemical potentials are on average 0.08 eV higher than those that are used, and one element's may be many times that, which would shift the formation energies, but not the levels.", "The remaining notes are on the crystal's structure and ground state.", "At its size, the gap in r²SCAN+rVV10 is typically 20 to 40% too narrow, by our tests, and can be under half the real one."], "on_the_method": {"known_error": "This sort of defect wasn't checked systematically, but donors' levels deeper than 0.1 eV were 0.4 eV from measured ones on average, and anion vacancies' 0.6 eV; formation energies were 0.5 eV off for Schottky and Frenkel pairs, nearly all in halides, and a like calculation of neutral oxygen vacancies was 0.8 eV off."}}, "run_times": {"this_property": ["Our DFT code, r²SCAN single point, 2 runs (13 atoms): 13 s (30 k-points) and 20 s (120 k-points) on 4 vCPUs (Intel Xeon).", "Our DFT code, r²SCAN single point with band energies, 2 runs (13 atoms, 72 k-points): 12 s (bands at 37 k-points) and 16 s (bands at 117 k-points) on 16 vCPUs (AMD EPYC).", "Our DFT code, r²SCAN single point with band energies, 2 runs (13 atoms): 17 s (60 k-points, bands at 4 k-points) and 19 s (72 k-points, bands at 17 k-points) on 4 vCPUs.", "Our DFT code, HSE06 single point with band energies (13 atoms, 48 k-points, bands at 3 k-points): 7.1 min on 16 vCPUs (Intel Xeon).", "Our DFT code, r²SCAN DFPT Γ-point phonons, permittivity and Born charges with their ground state (13 atoms, 72 k-points, 252-point k-mesh for the density and further k-points of its own for the field's response): 5.4 min on 16 vCPUs (Intel Xeon).", "pydefect, finite-size charge corrections, 16 runs: 2 to 3 s each on 4 vCPUs (AMD EPYC), summing to 37 s.", "Its runs, timed or not, include those on the perfect crystal, and any on an element, but not those behind its hull of competing phases."]}}